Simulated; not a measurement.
{"formula": "Ti3Al4C6", "space_group": "R-3m", "property": "optical response and colour of a metal", "method": {"name": "r²SCAN", "program": "dft", "known_error": "In our tests on 21 metals, its reflectance near 633 nm missed the measured one by 4 percentage points in the median, but by 19 to 28 in copper, TiN and AuAl₂, and in an earlier test by 38 in VN."}, "notes": ["The spectrum is that of independent particles, without local fields or spin–orbit coupling. The free electrons' damping isn't calculated, but taken as 0.1 eV. The transitions between bands are smeared by 0.1 eV, and their lifetimes, which would smooth peaks and dips, are left out.", "A reflectance is a flat surface's at normal incidence, and the colour is that of its mirror reflection in daylight. They and ε are means over polarisations. The film is free-standing and has that mean ε, and the sunlight is AM1.5G. The sphere is far smaller than the wavelength, and a value for a range is a mean over photon energy. The dip is the lowest clear local minimum from 390 to 750 nm, and its place is only rough.", "The lowest plasmon is taken as the first energy at which ε₁ rises through zero with an ε₂ under 2, or under 5 if that zero is sharp. The strongest peak of energy loss can lie far higher. Over 8 eV ε₁ often grazes zero, so the plasmon can be many eV wide, and another zero could have counted. Its energy hasn't been tested against measurement."], "values": {"unscreened_plasma_energy_of_free_electrons_eV": 2.82, "least_unscreened_plasma_energy_over_polarisations_eV": 0.69, "polarisation_of_plasmon_and_onset": "across c", "lowest_plasmon_eV": 21.53, "interband_onset_eV": null, "reflectance_percent": {"450 nm": 33, "550 nm": 29, "633 nm": 30, "650 nm": 31}, "permittivity_at_633_nm": {"ε1": 4.3, "ε2": 7.2}, "dip_in_reflectance": {"wavelength_nm": 560, "reflectance_percent": 28}, "interband_ε2": {"0.5 eV": 6.9, "0.75 eV": 15, "1 eV": 13, "1.25 eV": 21, "1.5 eV": 16, "2 eV": 7.0, "3 eV": 9.4, "5 eV": 8.7}, "colour_CIELAB": {"L*": 61, "a*": 3, "b*": -5, "C*": 6}, "sunlight_absorbed_by_an_opaque_piece_percent": 59, "daylight_through_a_10_nm_film_percent": 51, "width_of_hyperbolic_range_eV": 0.34, "absorption_of_a_small_sphere_in_water_um2_per_um3": {"400 to 700 nm": 12, "700 to 1350 nm": 7.9}, "mean_interband_ε2_from_800_to_2500_nm": 15}, "structure": {"cell": {"a": 3.214, "c": 47.064}, "sites": [["Ti", "3a", 0, 0, 0], ["Ti", "6c", 0, 0, 0.385], ["Al", "6c", 0, 0, 0.1469], ["Al", "6c", 0, 0, 0.2351], ["C", "6c", 0, 0, 0.0789], ["C", "6c", 0, 0, 0.1939], ["C", "6c", 0, 0, 0.3073]], "relaxed_in": "r²SCAN", "starting_structure": "a guess, made by putting other elements into another crystal's structure, and relaxing or resizing it with learned potentials"}, "ground_state": {"method": "r²SCAN", "program": "dft", "energy_above_hull_meV_per_atom": 75, "magnetic_order": "none"}, "notes_on_the_results": {"notes": ["The free electrons' plasma energy is 2.82 eV (3.4 across c and 0.7 along c). The plasmon is given for light polarised across c, where the crystal conducts best. That polarisation's ε₁ first rises through zero at 0.83 eV, but with an ε₂ of 9.5 that is too damped to count as a plasmon. The lowest zero that is sharp, or has little loss, is the plasmon at 21.53 eV.", "Up to 8 eV, the mean ε₂ of the transitions between bands has local peaks of 22 at 1.3 eV, 12 at 3.2 eV and 9.4 at 6.3 eV. For light polarised across c, the ε₂ of the transitions between bands is already over 1 at 0.3 eV, the lowest energy that is looked at, so no onset is given. A clear window, in which it stays under 1 just above the plasmon, is looked for only where the plasmon lies under 5 eV.", "At 633 nm, depending on the polarisation, it reflects 29% across c and 32% along c, a contrast of 3 points.", "Between 0.5 and 5 eV, a small sphere of it in water absorbs with its most prominent peak at 1.76 eV, where its cross-section for each volume is 16 μm² per μm³ and ε is 1.1 + 8.2i for the polarisation that absorbs most. By 5 eV that cross-section has risen further, to 36. The sphere's plasmon needs ε₁ near −3.5 and a small ε₂.", "From 0.3 eV, the lowest energy that is looked at, to 0.64 eV the crystal is hyperbolic: ε₁ is negative for one polarisation and positive for another, and in both larger in size than ε₂. The loss matters least at 0.44 eV, where ε is −49 + 21i across c and 34 + 5.4i along c. Its upper end is set by the negative ε₁, and just beyond it ε is −11 + 11i across c."]}, "run_times": {"this_property": ["r²SCAN single point with independent-particle optics (13 atoms, 484 k-points, 62 empty bands): 5.2 min on 4 vCPUs (AMD EPYC)."]}}